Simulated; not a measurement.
{"formula": "ScAl7N8", "space_group": "Cm", "property": "a dopant's or impurity's charge states, levels and formation energy", "of": {"defect": "interstitial K"}, "series": ["Guests between the atoms in ScAl7N8 (Cm)", "K between the atoms in different crystals"], "results": {"r²SCAN": {"method": {"name": "r²SCAN supercell at one k-point, searched from several starting structures in PBEsol, corrected for its size, and set against HSE06's band edges, with the energies of the states that are stable or nearly so from a larger supercell of 128 atoms", "program": "VASP 6.6.1 for the supercells and the alignment of the band edges, and our DFT code for the host's permittivities, gap in HSE06 and competing phases, with our own scripts for the search, the relaxations and the size correction", "known_error": "As it's run here, against 10 measured levels of interstitials (all in Si or Ge), this method was 0.08 eV off on average, or 7% of the gap (18% at worst), where guessing mid-gap is 27% off. Any that it didn't find in the gap (2) count as at its edge. That passed our mark. The tests of the method as it's run here weren't blind: the calculation, and our rules for which values count, were refined after results on those cases had been seen, though nothing was fitted to them. Formation energies were checked only for 8 interstitial 3d metals in Si, and were 0.43 eV (16%) from measured ones on average, and mostly too low.", "formation_energies": "They are VASP's, all raised by 0.03 eV, which is our DFT code's difference from it on single points at a charge of +1, each with its own elements. That is because VASP's PAW files here are lighter."}, "values": {"host_band_gap_in_HSE06_eV": 5.35, "stable_charges": null, "transition_levels": [{"charges": "+1/0", "above_valence_band_eV": null, "below_conduction_band_eV": null}], "formation_energy_with_fermi_level_at_valence_band_top_eV": {"+1": 4.65, "0": null}, "formation_energy_with_fermi_level_in_mid_gap_eV": 7.33, "growth_for_these_energies": {"favours_the_defect": "most", "chemical_potentials_from_elements_at_0_K_eV": {"K": 0.0}, "in_equilibrium_with": ["elemental K"]}, "unpaired_electrons": {"+1": 0, "0": 1}}, "bader_charges": {"method": "Bader's partition of r²SCAN's density in our DFT code, on VASP's structures and spins, in units of e. They are usually much smaller than formal charges.", "by_the_cell's_charge": {"+1": {"guest": 0.57, "nearest_neighbours": [{"element": "Al", "count": 5, "mean_charge": 2.49, "in_the_perfect_crystal": 2.5}, {"element": "N", "count": 5, "mean_charge": -2.35, "in_the_perfect_crystal": -2.43}]}, "−1": {"guest": 0.53, "nearest_neighbours": [{"element": "Sc", "count": 1, "mean_charge": 1.85, "in_the_perfect_crystal": 1.87}, {"element": "Al", "count": 4, "mean_charge": 2.22, "in_the_perfect_crystal": 2.5}, {"element": "N", "count": 6, "mean_charge": -2.37, "in_the_perfect_crystal": -2.42}]}}}, "second_code": {"method": "Our DFT code repeated the stable states in r²SCAN as single points on VASP's structures and spins, with its own PAW files and its own energies of the elements. It then searched each for a lower electronic state, with the spin free and the atoms held. The structures, the band edges, any change in a larger supercell and any hydrogen-like estimate are taken from the first calculation, so those aren't checked. For a localised carrier only the closed shell at its structure was repeated, since its energy is taken from that.", "formation_energy_from_the_elements_in_mid_gap": {"VASP_eV": 7.29, "dft_eV": 7.33, "difference_as_percent": 0.4}, "search_by_charge": {"+1": "It found no state more than 0.05 eV lower.", "−1": "It found no state more than 0.05 eV lower."}}}, "HSE06": {"method": {"name": "HSE06 supercell at one k-point, with the atoms relaxed from where r²SCAN left them after a search in PBEsol, and corrected for its size, with r²SCAN's changes of energy in a larger supercell of 128 atoms", "program": "Our DFT code, after the semilocal runs in VASP 6.6.1, with our own scripts for the search, the relaxations and the size correction", "known_error": "As it's run here, against 9 measured levels of interstitials (all in Si or Ge), this method was 0.13 eV off on average, or 12% of the gap (28% at worst), where guessing mid-gap is 26% off. Any that it didn't find in the gap (2) count as at its edge. That missed our pass mark, since it lacked over a fifth of the levels. It gave no value for 1 more. The tests of the method as it's run here weren't blind: the calculation, and our rules for which values count, were refined after results on those cases had been seen, though nothing was fitted to them."}, "values": {"host_band_gap_eV": 5.35, "stable_charges": null, "transition_levels": null}}, "DD-RSH-CAM": {"method": {"name": "DD-RSH-CAM supercell at one k-point, with the atoms relaxed from where r²SCAN left them after a search in PBEsol, and corrected for its size, with r²SCAN's changes of energy in a larger supercell of 128 atoms", "program": "Our DFT code, after the semilocal runs in VASP 6.6.1, with our own scripts for the search, the relaxations and the size correction", "known_error": "As it's run here, against 9 measured levels of interstitials (all in Si or Ge), this method was 0.23 eV off on average, or 20% of the gap (54% at worst), and mostly too high, where guessing mid-gap is 26% off. Any that it didn't find in the gap (2) count as at its edge. That missed our pass mark, since it lacked over a fifth of the levels. It gave no value for 1 more. The tests of the method as it's run here weren't blind: the calculation, and our rules for which values count, were refined after results on those cases had been seen, though nothing was fitted to them."}, "values": {"host_band_gap_eV": 6.0, "stable_charges": null, "transition_levels": null}}}, "formation_energy_from_the_elements_in_mid_gap": {"about": "The guest comes from its element at 0 K, and any atom that it replaces returns to its own, so no compound limits their chemical potentials. The Fermi level is in the middle of HSE06's gap, and each method has its own lowest charge there. The elements have r²SCAN's structures and magnetic orders in each method, but for weak moments and moves worth under 0.05 eV, and any change that r²SCAN found in a larger supercell is added in each. Unless it's noted otherwise, the r²SCAN and rev-vdW-DF2 values are VASP's, shifted by our DFT code's difference from it on single points in r²SCAN. The HSE06 value comes from the same code and supercells as its levels, with no dispersion forces. The rev-vdW-DF2 value comes from single points in VASP on r²SCAN's structures and spins, at each charge within 0.5 eV of the lowest in r²SCAN. HSE06's and rev-vdW-DF2's formation energies haven't been checked against measurements.", "r²SCAN": {"program": "VASP, shifted towards our DFT code", "charge": 1, "energy_eV": 7.33}, "HSE06": {"no_value": "It isn't settled in this method."}, "rev-vdW-DF2": {"program": "VASP, shifted towards our DFT code", "charge": 1, "energy_eV": 7.28}, "agreement": {"on_the_sign": "they agree", "spread_eV": 0.05, "spread_as_percent_of_the_mean_size": 1}}, "explaining_quantities": {"about": "These are for the first supercell, and the charges that came out stable, except those whose energy is only an estimate. Each functional relaxes from the last one's structure, and stops once it's predicted to gain under 8 meV more (16 in r²SCAN, after its first step), so distances may be a few hundredths of an Å off its own minimum, or still the last one's. One k-point can split bonds that should be equal, by as much as 6% for a soft centre in a narrow gap, and so a splitting of that size doesn't show a real distortion. A guest's move off its site may be false too. Orbitals are Kohn–Sham ones at the supercell's one k-point, which misses the band edges, and count from that functional's own valence-band top with no correction for the cell's charge, so they aren't transition levels. The nearest atoms needn't all be bonded.", "host_band_edges_on_r²SCAN's_structure_with_the_mean_potentials_aligned": {"r²SCAN": {"valence_band_top_eV": 0.0, "conduction_band_bottom_eV": 4.67}, "HSE06": {"valence_band_top_eV": -0.62, "conduction_band_bottom_eV": 4.72}}, "host_static_permittivity_in_r²SCAN_principal_values": [8.4, 8.5, 10.1], "r²SCAN": {"moments_and_shares": "within VASP's atomic spheres", "by_charge": {"+1": {"is_settled": false, "nearest_atoms_Å": {"N": [2.19, 2.38, 2.38, 2.51, 2.51], "Al": [2.31, 2.58, 2.58, 2.59, 2.59]}, "largest_move_of_a_host_atom_Å": 1.17, "the_cell's_moment_μB": 0, "highest_filled_orbital": {"eV": 0.39, "percent_on_the_guest": 10}, "lowest_empty_orbital": {"eV": 4.95, "percent_on_the_guest": 8}}, "0": {"is_settled": false, "nearest_atoms_Å": {"N": [2.22, 2.35, 2.41, 2.43, 2.48], "Al": [2.55, 2.55, 2.55, 2.6]}, "largest_move_of_a_host_atom_Å": 1.09, "percent_of_the_trapped_carrier_on_the_guest": 12}, "-1": {"is_settled": false, "nearest_atoms_Å": {"N": [2.43, 2.45, 2.49, 2.64, 2.84], "Al": [2.44, 2.5, 2.54, 2.78], "Sc": [2.5]}, "largest_move_of_a_host_atom_Å": 1.1, "the_cell's_moment_μB": 0, "highest_filled_orbital": {"eV": 3.2, "percent_on_the_guest": 15}, "lowest_empty_orbital": {"eV": 4.73, "percent_on_the_guest": 3}}}}, "HSE06": {"moments_and_shares": "Hirshfeld's and Voronoi's, in our DFT code", "by_charge": {"+1": {"is_settled": false, "nearest_atoms_Å": {"N": [2.2, 2.38, 2.38, 2.49, 2.5], "Al": [2.32, 2.58, 2.58, 2.6, 2.6]}, "largest_move_of_a_host_atom_Å": 1.17, "the_cell's_moment_μB": 0, "highest_filled_orbital": {"eV": 0.33, "percent_on_the_guest": 5}, "lowest_empty_orbital": {"eV": 5.81, "percent_on_the_guest": 4}}, "-1": {"is_settled": false, "nearest_atoms_Å": {"N": [2.44, 2.45, 2.48, 2.64, 2.84], "Al": [2.45, 2.51, 2.54, 2.79], "Sc": [2.52]}, "largest_move_of_a_host_atom_Å": 1.11, "the_cell's_moment_μB": 0, "highest_filled_orbital": {"eV": 3.43, "percent_on_the_guest": 8}, "lowest_empty_orbital": {"eV": 5.57, "percent_on_the_guest": 2}}, "-3": {"is_settled": false, "nearest_atoms_Å": {"N": [2.41, 2.49, 2.5], "Al": [2.63, 2.88]}, "largest_move_of_a_host_atom_Å": 2.28, "the_cell's_moment_μB": 0, "highest_filled_orbital": {"eV": 3.28, "percent_on_the_guest": 0}, "lowest_empty_orbital": {"eV": 5.39, "percent_on_the_guest": 3}}}}, "DD-RSH-CAM": {"moments_and_shares": "Hirshfeld's and Voronoi's, in our DFT code", "by_charge": {"+1": {"is_settled": false, "nearest_atoms_Å": {"N": [2.2, 2.38, 2.38, 2.49, 2.49], "Al": [2.32, 2.58, 2.58, 2.6, 2.6]}, "largest_move_of_a_host_atom_Å": 1.17, "the_cell's_moment_μB": 0, "highest_filled_orbital": {"eV": 0.28, "percent_on_the_guest": 4}, "lowest_empty_orbital": {"eV": 6.71, "percent_on_the_guest": 5}}, "-1": {"is_settled": false, "nearest_atoms_Å": {"N": [2.44, 2.46, 2.48, 2.64, 2.84], "Al": [2.46, 2.51, 2.54, 2.78], "Sc": [2.52]}, "largest_move_of_a_host_atom_Å": 1.11, "the_cell's_moment_μB": 0, "highest_filled_orbital": {"eV": 3.66, "percent_on_the_guest": 8}, "lowest_empty_orbital": {"eV": 6.49, "percent_on_the_guest": 2}}, "-3": {"is_settled": false, "nearest_atoms_Å": {"N": [2.42, 2.49, 2.51], "Al": [2.63, 2.88]}, "largest_move_of_a_host_atom_Å": 2.28, "the_cell's_moment_μB": 0, "highest_filled_orbital": {"eV": 3.44, "percent_on_the_guest": 0}, "lowest_empty_orbital": {"eV": 6.29, "percent_on_the_guest": 3}}}}}, "structure": {"host": {"relaxed_in": "r²SCAN", "relaxed_by": "our DFT code", "cell": {"a": 10.037, "b": 6.322, "c": 7.426, "beta": 132.42}, "sites": [["Sc", "2a", 0, 0, 0], ["Al", "2a", 0.0914, 0, 0.6677], ["Al", "2a", 0.5068, 0, 0.0055], ["Al", "2a", 0.5827, 0, 0.6645], ["Al", "4b", 0.2545, 0.253, 0.5017], ["Al", "4b", 0.3413, 0.2476, 0.1728], ["N", "2a", 0.2063, 0, 1.0004], ["N", "2a", 0.2828, 0, 0.6684], ["N", "2a", 0.7005, 0, 0.0034], ["N", "2a", 0.7621, 0, 0.6476], ["N", "4b", 0.0329, 0.2643, 0.1804], ["N", "4b", 0.4455, 0.2523, 0.5034]], "starting_structure": "an ordered model of a disordered alloy, made by putting other elements into a structure from the Materials Project or the Crystallography Open Database and relaxing it with the learned potential PET-OMat"}, "defect_in_r²SCAN": {"supercell_vectors_Å": [[-5.012, 6.322, 5.48], [5.012, 6.322, -5.48], [-5.026, 6.322, -5.484]], "the_16_nearest_atoms_from_the_guest_by_charge_Å": {"+1, not settled": [["N", 1.92, 0.0, -1.05], ["Al", -2.06, 0.0, -1.04], ["N", -1.81, -1.55, 0.0], ["N", -1.81, 1.55, 0.0], ["N", 1.03, -1.57, 1.66], ["N", 1.03, 1.58, 1.66], ["Al", 1.96, 1.68, -0.08], ["Al", 1.96, -1.68, -0.08], ["Al", -1.0, -1.63, 1.74], ["Al", -1.0, 1.63, 1.74], ["N", -1.52, 0.0, 2.5], ["Al", 1.65, 0.0, 2.62], ["N", -1.59, 0.0, -2.85], ["Sc", -0.94, 3.09, -1.01], ["Sc", -0.94, -3.09, -1.01], ["Al", 1.76, 0.0, -2.92]], "0, not settled": [["N", 1.91, -0.06, -1.14], ["Al", -1.97, 0.07, -1.24], ["N", -1.76, -1.55, -0.13], ["N", -1.86, 1.52, 0.01], ["N", 1.02, 1.54, 1.58], ["N", 1.01, -1.62, 1.57], ["Al", -1.03, 1.6, 1.69], ["Al", 1.95, 1.63, -0.19], ["Al", -1.01, -1.68, 1.64], ["Al", 1.94, -1.73, -0.17], ["N", -1.53, -0.05, 2.43], ["Al", 1.65, -0.05, 2.53], ["Sc", -0.91, 2.92, -1.15], ["Sc", -0.94, -3.12, -1.12], ["Al", 1.72, -0.05, -3.0], ["N", 1.21, 3.06, -1.12]], "-1, not settled": [["N", 2.02, -0.91, 0.73], ["N", -1.46, -0.84, -1.76], ["Al", -1.66, -1.33, 1.2], ["N", -1.5, 0.47, 1.87], ["N", 1.24, 0.68, -2.05], ["Sc", -0.86, 2.19, 0.84], ["Al", -0.78, 0.78, -2.24], ["Al", 2.02, -0.96, -1.2], ["N", 1.3, 2.15, 0.8], ["Al", 2.05, 0.68, 1.76], ["N", -1.39, 2.19, -1.15], ["Al", 1.87, 2.23, -1.04], ["Al", -0.75, -2.51, -1.97], ["N", 1.21, -2.5, -1.98], ["Al", -3.2, -0.94, -1.22], ["Al", 1.92, -2.5, 1.68]]}}}, "notes": {"on all the methods": ["Charges from +1 to −3 were calculated, in a supercell of 64 atoms whose images lie 9.8 Å apart. There, at one mean-value k-point, away from Γ, VASP relaxed 209 defect structures with PBEsol, and then, with r²SCAN, the best at each charge that the defect held. A relaxation stops, often at its first step in the second functional, once it is predicted to gain under 4 meV more in the first or 8 meV in the second (16 after its first step), and that gain is counted. One that runs out of steps may have up to 50 meV left. The size correction (after Kumagai and Oba) uses a static permittivity of 8.4 to 10.1 by axis. Of the structures in PBEsol, 120 began from random places, at charges of +1, 0, −1, −2 and −3. An earlier best structure at each such charge was also relaxed further in PBEsol, towards a tolerance of 0.2 meV. Where PBEsol left other forms near the best there, the lowest few were relaxed in r²SCAN too. Last, eight in PBEsol began from the best structure of a nearby charge. That stage found no clearly lower state that is counted. Since the first supercell's size can decide between close structures, 14 more of them, at charges of +1, 0, −1, −2 and −3, were relaxed in r²SCAN in a larger one too. So were two that came of relaxing a winner's structure at a nearby charge in the first supercell, at charges of −1 and −2. For the charge 0 such a structure lies 0.23 eV (4% of HSE06's gap) below the earlier choice there, and 0.26 eV above it in the first supercell. It takes that one's place in both cells. For the charge −1 such a structure lies 0.71 eV (13% of HSE06's gap) below the earlier choice there, and 0.08 eV above it in the first supercell. It takes that one's place in both cells. For the charge −2 such a structure lies 0.11 eV (2% of HSE06's gap) below the earlier choice there, and 0.15 eV above it in the first supercell. It takes that one's place in both cells. For the charge −3 such a structure lies 0.34 eV (6% of HSE06's gap) below the earlier choice there, and 0.22 eV above it in the first supercell. It takes that one's place in both cells. A structure that was replaced didn't go on to the hybrids, in which it could be the lower.", "Only its likeliest places and some random ones were calculated, so a lower one may have been missed.", "A guest that takes a host atom's site, and leaves that atom between the others, can count as this defect too, but the search often misses such forms. The values aren't compared with those of the two as separate defects, which may cost less.", "At a charge of +1, 0, −1 and −2 the larger supercell changed the energy by far more than is usual, so the two cells may have relaxed to different structures, and the energies and levels there are less sure.", "Only the nearest neighbours are listed, so longer bonds may be left out.", "Every value leaves out spin–orbit coupling, which in r²SCAN hardly changes the host's gap.", "The host was relaxed with its symmetry kept. On a coarser k-mesh that both codes took, VASP's gap with the supercell's PAW files differs from our DFT code's in HSE06 by −0.011 eV (−0.2%), and in DD-RSH-CAM by −0.051 eV (−0.8%). The conduction-band bottom is set by our DFT code's gap, so depths below it from VASP's cells would change by as much against VASP's own.", "DD-RSH-CAM's share of exact exchange comes from the electronic permittivity in r²SCAN, and wasn't made self-consistent. Fitted to the screening in the random-phase approximation on r²SCAN's bands, its inverse range is 1.42 Å⁻¹.", "The search can still miss a lower structure. In 91 settled defects of a random sample, twelve further random starting structures at each charge that they held lowered the least energy at some Fermi level by over 0.1 eV in 11, in r²SCAN's first supercell. The median of those falls was 0.4 eV (17% of the gap), and the largest 1.9 eV. Counting unstable charges too, 27 of 424 states fell by over 0.1 eV. This record's search had one more round than was tested there, and how often that still misses a structure wasn't measured.", "To scale any error here, 0.1 eV is 1.9% of this crystal's gap in HSE06. The tests and other runs of ours that the methods' notes cite mostly used earlier builds of the programs."], "on r²SCAN": ["Aligned by the mean electrostatic potential, HSE06's valence-band top lies 0.62 eV below r²SCAN's, and its conduction-band bottom 0.05 eV above r²SCAN's, whose gap is 4.67 eV with the supercell's settings. Unless it is said below, a deep level stays put while those edges move, so its depth changes by that edge's shift.", "With r²SCAN, VASP also relaxed the states that are stable or nearly so in a larger supercell, of 128 atoms whose images lie 11.9 Å apart, and corrected them likewise. That changed their energies by +0.54 eV at +1, +0.47 eV at 0, +0.66 eV at 0 with the electron trapped, +0.56 eV at 0 with the electron trapped in another way, +0.59 eV at −1, +0.90 eV at −2 and +0.66 eV at −3. The results include those changes, while the structures and the relaxation that follows a capture are the first cell's. Any other charge takes the change of the nearest one that was repeated without a trapped carrier, or of that one's earlier structure where the larger cell chose another. Counting from the valence-band top, and with the structures that the larger cell chose, the first cell alone gave (+1/0) at 4.68 eV; (0/−2) unsettled at 5.15 eV. Not all of that is settled. A still larger cell might move the formation energy by up to as much again, either way.", "At a charge of +1, it has 5 N at 2.19 to 2.51 Å and 5 Al at 2.31 to 2.59 Å, and one Al atom has moved 1.2 Å away from it. At a charge of 0 the defect has the localised electron. 34% of its orbital is on one Sc, with 21% in all on two N and 12% on one K nearby. The Sc's 4 bonds to N, of 2.02 to 2.12 Å, lengthen by between 0.01 and 0.09 Å. Farther out, one N at 3.65 Å moves most, by 0.19 Å.", "The following capture's numbers are only for information, and aren't settled, since the energy of one of its two charges isn't. At a charge of 0 the defect can capture a hole from the valence-band top, which frees 4.73 eV. The atoms then move, by 2.1 amu^½ Å in mass-weighted distance, and give 1.15 eV to phonons, so the emission peaks at 3.58 eV. Of that relaxation, 0.26 eV is the correction for the cell's size, mostly for the ions' polarisation beyond it. The motion and its forces are only those within the cell. By the forces that set off that motion, the phonons' mean energy is 67 meV, and so the Huang–Rhys factor is 17. That makes the band 0.65 eV wide at half its height in the cold, and 0.70 eV at 300 K. The two states' parabolas cross 2.8 eV up, which is the classical barrier to capture without light. Any error in HSE06's gap passes into these energies.", "At a charge of −1 the defect has more electrons than its kind usually holds. The extra electrons may be trapped on the host's atoms beside it, and no run shows whether they would be lower if trapped far away.", "At a charge of 0 the electron is loosely trapped. In our tests such ones came out up to 1.1 eV deeper than in HSE06, so that charge's energy and levels aren't settled. A charge more negative than 0 would be unusual for this defect, and isn't counted. Whether a charge more negative than 0 is stable isn't known, since that turns on an energy that this method can't give.", "These numbers aren't settled, and are only for information. The charges that came out stable are +1, 0 and −1. With the Fermi level at the valence-band top, the formation energy came out at 9.38 eV at a charge of 0, 14.56 eV at −1, 19.98 eV at −2 and 25.37 eV at −3. A localised carrier's energy is from an orbital of the distorted cell without it, and moves with its band edge from r²SCAN to HSE06. Counted from the valence-band top, the runs put the level (+1/0) at 4.73 eV and the level (0/−1) at 5.18 eV.", "HSE06 often makes so wide a gap too narrow, by a few tenths of an eV or, in the widest, by over 2 eV, so levels may lie further from one edge or both than is given, and one just inside the true gap may be missed. The edges' error also passes into the formation energies of charged states, and of those with a shallow or localised carrier.", "The chemical potentials rest on energies at 0 K in r²SCAN, by our DFT code, of the elements, the host and any competing phases, each relaxed within its symmetry and searched for lower magnetic states in small cells. Those phases were picked from lists of known and predicted crystals by earlier calculations and learned potentials' estimates, so one may have been missed. Unmeasured cells that seem to be only the host with a little of the guest weren't counted."], "on HSE06": ["Our DFT code then relaxed the perfect cell and six of the defect's structures in HSE06, on the same lattice. The perfect cell's atoms moved by up to 0.01 Å, which gained 0.01 eV, and the defect's structures were given the same moves beforehand. The valence-band top and the gap of 5.35 eV are HSE06's by our DFT code for the crystal's own cell, whose atoms were relaxed likewise, but on a k-mesh and with its symmetry kept. That hardly changed the gap.", "The study in r²SCAN has these doubts. At a charge of 0 the electron is loosely trapped. In our tests such ones came out up to 1.1 eV deeper than in HSE06, so that charge's energy and levels aren't settled. A charge more negative than 0 would be unusual for this defect, and isn't counted. Whether a charge more negative than 0 is stable isn't known, since that turns on an energy that this method can't give. The hybrid started only from its structures, so a level beside a charge of −1 isn't settled here either.", "At each structure's end our DFT code searched for a lower electronic state, with the net spin free. The atoms were held in that search, so it can miss a state that is lower only once they have moved. For the states that count it found none more than 0.03 eV lower.", "With r²SCAN, VASP also relaxed the states that are stable or nearly so in a larger supercell, of 128 atoms whose images lie 11.9 Å apart, and corrected them likewise. That changed their energies by +0.54 eV at +1, +0.56 eV at 0, +0.59 eV at −1, +0.90 eV at −2 and +0.66 eV at −3. HSE06 wasn't run in that cell, and its energies at those charges are given the same changes. Any other charge takes the change of the nearest one that was repeated without a trapped carrier, or of that one's earlier structure where the larger cell chose another. Where its own electron is spread and not trapped, that state takes the change of the one without it.", "As the Fermi level rises through the gap, the defect's charge seems to go from +1 to −1, then −3. (+1/−1) isn't settled, and came out 4.90 eV above the valence-band top and 0.44 eV below the conduction-band bottom. It takes more than one electron at once (negative U), and there the charge 0 lies 0.10 eV higher. (−1/−3) isn't settled, and came out 5.30 eV above the valence-band top and 0.04 eV below the conduction-band bottom. It takes more than one electron at once, but there the charge −2 lies 0.04 eV higher, so near that a negative U isn't shown.", "Counting from the valence-band top, the study from r²SCAN's energies, in the same gap, has (+1/0) at 4.73 eV; (0/−1) unsettled at 5.18 eV. That study's energy at a charge of 0 isn't plain r²SCAN's, whose self-interaction tends to spread a carrier. The trapped electron's energy is taken from its orbital, as calculated in the same structure without that carrier. Not all of that study's levels are settled.", "At a charge of +1, it has 5 N at 2.20 to 2.50 Å and 5 Al at 2.32 to 2.60 Å, and one Al atom has moved 1.2 Å away from it.", "The defect's own relaxation in HSE06 gained 0.01 eV at +1, 0.01 eV at 0, 0.01 eV at −1, 0.01 eV at −2 and 0.01 eV at −3. With self-interaction taken out, the study in r²SCAN traps an electron 0.62 eV from the conduction-band bottom, at a charge of 0. Methods can differ by half an eV or more on such a carrier, even on one structure.", "The following capture's numbers are only for information, and aren't settled, since one of its two states isn't counted as stable. At a charge of −1 the defect can capture a hole from the valence-band top, which frees 4.80 eV. The atoms then move, by 4.8 amu^½ Å in mass-weighted distance, and give 1.16 eV to phonons, so the emission peaks at 3.64 eV. Of that relaxation, 0.22 eV is the correction for the cell's size, mostly for the ions' polarisation beyond it. The motion and its forces are only those within the cell. By the forces that set off that motion, the phonons' mean energy is 53 meV, and so the Huang–Rhys factor is 22. That makes the band 0.59 eV wide at half its height in the cold, and 0.67 eV at 300 K. The two states' parabolas cross 2.9 eV up, which is the classical barrier to capture without light. Any error in HSE06's gap passes into these energies. This capture is at the level (0/−1), 4.80 eV above the valence-band top and 0.55 eV below the conduction-band bottom. That isn't among the levels above, since the state at a charge of 0 misses being stable by 0.10 eV where it comes nearest. In that state, with one unpaired electron and 55% of the atoms' spin on one Sc, one Al, one K and one N, it has 5 N at 2.23 to 2.50 Å, 4 Al at 2.39 to 2.60 Å and 1 Sc at 2.51 Å, and one Al atom has moved 1.1 Å away from it.", "That near the conduction-band bottom, and at so high a charge, (−1/−3) may not lie in the gap at all, given the error of the correction for the cell's size. At a charge of −1 or −3 the defect has more electrons than its kind usually holds. The extra electrons may be trapped on the host's atoms beside it, and no run shows whether they would be lower if trapped far away.", "HSE06 often makes so wide a gap too narrow, by a few tenths of an eV or, in the widest, by over 2 eV, so levels may lie further from one edge or both than is given, and one just inside the true gap may be missed.", "At a charge of −3 it has in effect taken one Al's site in the first supercell, so the atom without a site is the host's."], "on DD-RSH-CAM": ["Our DFT code then relaxed the perfect cell and six of the defect's structures in DD-RSH-CAM, on the same lattice. The perfect cell's atoms moved by up to 0.01 Å, which gained 0.01 eV, and the defect's structures were given the same moves beforehand. The valence-band top and the gap of 6.00 eV are DD-RSH-CAM's by our DFT code for the crystal's own cell, whose atoms were relaxed likewise, but on a k-mesh and with its symmetry kept. That hardly changed the gap. DD-RSH-CAM's share of exact exchange falls from 100% at short range to 22% at long range, which is the inverse of the crystal's electronic permittivity, and is half way between at 0.3 Å.", "The study in r²SCAN has these doubts. At a charge of 0 the electron is loosely trapped. In our tests such ones came out up to 1.1 eV deeper than in HSE06, so that charge's energy and levels aren't settled. A charge more negative than 0 would be unusual for this defect, and isn't counted. Whether a charge more negative than 0 is stable isn't known, since that turns on an energy that this method can't give. The hybrid started only from its structures, so a level beside a charge of −1 isn't settled here either.", "At each structure's end our DFT code searched for a lower electronic state, with the net spin free. The atoms were held in that search, so it can miss a state that is lower only once they have moved. For the states that count it found none more than 0.03 eV lower.", "With r²SCAN, VASP also relaxed the states that are stable or nearly so in a larger supercell, of 128 atoms whose images lie 11.9 Å apart, and corrected them likewise. That changed their energies by +0.54 eV at +1, +0.56 eV at 0, +0.59 eV at −1, +0.90 eV at −2 and +0.66 eV at −3. DD-RSH-CAM wasn't run in that cell, and its energies at those charges are given the same changes. Any other charge takes the change of the nearest one that was repeated without a trapped carrier, or of that one's earlier structure where the larger cell chose another. Where its own electron is spread and not trapped, that state takes the change of the one without it.", "As the Fermi level rises through the gap, the defect's charge seems to go from +1 to −1, then −3. (+1/−1) isn't settled, and came out 5.46 eV above the valence-band top and 0.55 eV below the conduction-band bottom. It takes more than one electron at once (negative U), and there the charge 0 lies 0.12 eV higher. (−1/−3) isn't settled, and came out 5.85 eV above the valence-band top and 0.16 eV below the conduction-band bottom. It takes more than one electron at once, but there the charge −2 lies 0.00 eV higher, so near that a negative U isn't shown.", "Counting from the valence-band top, the study from r²SCAN's energies, in HSE06's gap of 5.3 eV, has (+1/0) at 4.73 eV; (0/−1) unsettled at 5.18 eV. That puts (+1/0) 0.62 eV below HSE06's conduction-band bottom. That study's energy at a charge of 0 isn't plain r²SCAN's, whose self-interaction tends to spread a carrier. The trapped electron's energy is taken from its orbital, as calculated in the same structure without that carrier. Not all of that study's levels are settled.", "At a charge of +1, it has 5 N at 2.20 to 2.49 Å and 5 Al at 2.32 to 2.60 Å, and one Al atom has moved 1.2 Å away from it.", "The defect's own relaxation in DD-RSH-CAM gained 0.01 eV at +1, 0.02 eV at 0, 0.02 eV at −1, 0.02 eV at −2 and 0.03 eV at −3. With self-interaction taken out, the study in r²SCAN traps an electron 0.62 eV from the conduction-band bottom, at a charge of 0. Methods can differ by half an eV or more on such a carrier, even on one structure.", "The following capture's numbers are only for information, and aren't settled, since one of its two states isn't counted as stable. At a charge of −1 the defect can capture a hole from the valence-band top, which frees 5.34 eV. The atoms then move, by 4.8 amu^½ Å in mass-weighted distance, and give 1.15 eV to phonons, so the emission peaks at 4.19 eV. Of that relaxation, 0.22 eV is the correction for the cell's size, mostly for the ions' polarisation beyond it. The motion and its forces are only those within the cell. By the forces that set off that motion, the phonons' mean energy is 56 meV, and so the Huang–Rhys factor is 21. That makes the band 0.60 eV wide at half its height in the cold, and 0.67 eV at 300 K. The two states' parabolas cross 3.8 eV up, which is the classical barrier to capture without light. Any error in DD-RSH-CAM's gap passes into these energies. This capture is at the level (0/−1), 5.34 eV above the valence-band top and 0.67 eV below the conduction-band bottom. That isn't among the levels above, since the state at a charge of 0 misses being stable by 0.12 eV where it comes nearest. In that state, with one unpaired electron and 54% of the atoms' spin on one Sc, one Al, one N and one K, it has 5 N at 2.23 to 2.50 Å, 4 Al at 2.39 to 2.60 Å and 1 Sc at 2.51 Å, and one Al atom has moved 1.1 Å away from it.", "That near the conduction-band bottom, and at so high a charge, (−1/−3) may not lie in the gap at all, given the error of the correction for the cell's size. At a charge of −1 or −3 the defect has more electrons than its kind usually holds. The extra electrons may be trapped on the host's atoms beside it, and no run shows whether they would be lower if trapped far away.", "At a charge of −3 it has in effect taken one Al's site in the first supercell, so the atom without a site is the host's."]}, "run_times": ["HSE06 single point, with a search for lower states, in our DFT code, 2 runs (64 to 65 atoms): 113 to 186 s each on 8 vCPUs (AMD EPYC, Intel Xeon).", "HSE06 relaxation, with a search for lower states, in our DFT code, 8 runs (64 to 65 atoms): 65 to 317 s each on 8 vCPUs (AMD EPYC).", "HSE06 band edges of the host in our DFT code (16 atoms): 15 s on 16 vCPUs (AMD EPYC).", "HSE06 relaxation of the host's own cell in our DFT code (16 atoms): 73 s on 8 vCPUs (Intel Xeon).", "HSE06 band edges of the host in our DFT code (16 atoms): 43 s on 8 vCPUs (AMD EPYC).", "DD-RSH-CAM single point, with a search for lower states, in our DFT code, 2 runs (64 to 65 atoms): 198 to 537 s each on 8 vCPUs (AMD EPYC, Intel Xeon).", "DD-RSH-CAM relaxation, with a search for lower states, in our DFT code, 8 runs (64 to 65 atoms): 95 to 1,006 s each on 8 vCPUs (AMD EPYC, Intel Xeon).", "DD-RSH-CAM band edges of the host in our DFT code (16 atoms): 23 s on 16 vCPUs (AMD EPYC).", "DD-RSH-CAM relaxation of the host's own cell in our DFT code (16 atoms): 127 s on 8 vCPUs (Intel Xeon).", "DD-RSH-CAM band edges of the host in our DFT code (16 atoms): 192 s on 8 vCPUs (Intel Xeon).", "HSE06 single point of a reference in our DFT code (1 atoms): 30 s on 8 vCPUs (AMD EPYC).", "r²SCAN single point, with a search for lower states, in our DFT code, 4 runs (64 to 65 atoms): 20 to 73 s each on 8 vCPUs (AMD EPYC, Intel Xeon).", "r²SCAN single point of a reference in our DFT code (1 atoms): 5 s on 8 vCPUs (AMD EPYC)."]}